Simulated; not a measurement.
{"formula": "MgPuBr4", "space_group": "P2/m", "property": "band gap", "method": {"name": "HSE06, without phonons or spin–orbit coupling", "program": "dft", "known_error": "We have no test on such magnets, and in our tests on four magnetic dioxides of actinides HSE06 missed the measured gap by 0.3 eV on average."}, "notes": ["The least direct gap is taken within one spin.", "Spin–orbit coupling, which is left out, splits the 5f bands of plutonium, and may change this gap markedly.", "HSE06 with spin–orbit coupling isn't set up here for magnets.", "Coordinates of k are in the reciprocal axes of the conventional cell.", "The remaining notes are on the crystal's structure and ground state.", "A partly filled 5f shell has several states in r²SCAN, and a calculation can end in one that is up to 0.1 eV per atom above the lowest, with another gap and another ranking of the magnetic orders. In our tests, r²SCAN put plutonium's dihalides, Pu₂Cl₅ and Pu₂Br₅ 50 to 150 meV per atom below mixtures of the metal and the trihalide. That is doubtful, since a study of the phase diagram of Pu and PuCl₃ found no lower chloride (Los Alamos report LADC-5728).", "r²SCAN puts the filled 5f levels of plutonium too high and the empty ones too low, so the real gap may be much wider than r²SCAN's, as it was by 1.5 to 2 eV in our tests of three dioxides.", "r²SCAN+rVV10 can choose the wrong magnetic order, or give one to a crystal that really has none."], "caution": "The crystal's structure or ground state is in some doubt; see the notes after the results.", "values": {"band_gap_eV": 0.75, "gap_type": "indirect", "valence_top_at": "zone-boundary point k = (0, 0, 0.5)", "conduction_bottom_at": "zone-boundary point k = (0, 0.5, 0.5)", "least_direct_gap_eV": 0.84, "least_direct_gap_at": "zone-boundary point k = (0, 0, 0.5)", "band_gap_with_spin_orbit_eV": null}, "structure": {"cell": {"a": 6.313, "b": 3.822, "c": 7.41, "beta": 94.32}, "sites": [["Mg", "1a", 0, 0, 0], ["Pu", "1f", 0, 0.5, 0.5], ["Br", "2m", 0.2672, 0, 0.3024], ["Br", "2n", 0.2373, 0.5, 0.8633]], "relaxed_in": "r²SCAN+rVV10", "starting_structure": "a calculated one from the Alexandria database"}, "ground_state": {"method": "r²SCAN+rVV10", "program": "dft", "energy_above_hull_meV_per_atom": 53, "band_gap_eV": 0.2, "band_gap_with_spin_orbit_eV": 0.0, "magnetic_order": "ferromagnetic", "kind_of_order_is_decided_in_this_method": false}, "notes_on_the_results": {"notes": ["Both edges belong to the majority spin.", "The remaining notes are on the crystal's structure and ground state.", "The ground state's moments on plutonium are the spins alone, without the orbital moments that spin–orbit coupling brings. The real moments on plutonium, and their order, may be quite different, or they may vanish.", "The magnetic order is undecided, since the lowest states are too close to rank with confidence.", "The gap depends on the order: in r²SCAN+rVV10 and on the same k-points, another state, with opposed spins and no net moment, has a gap that is 0.09 eV wider."]}, "run_times": {"this_property": ["HSE06 single point with band energies, 3 runs (6 atoms, 50 k-points, spin-polarised): from 2.6 min (bands at 5 k-points) to 4.0 min (bands at 9 k-points) on 16 vCPUs (Intel Xeon), summing to 10 min.", "PBEsol+U single point, 2 runs (6 atoms, 18 k-points, spin-polarised): 7 to 14 s each on 4 vCPUs (Intel Xeon).", "PBEsol+U search for the lowest filling of the orbitals (6 atoms, 18 k-points, spin-polarised, light settings): 10 s on 4 vCPUs (Intel Xeon).", "Together these used 2.8 vCPU-hours."]}}